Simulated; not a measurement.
{"formula": "Si2SeS3", "space_group": "Cm", "property": "point defect", "of": {"defect": "S on Se's site"}, "method": {"name": "r²SCAN+rVV10 supercell at one k-point, searched from several starting structures in PBEsol, corrected for its size, and set against HSE06's band edges", "program": "VASP 6.6.1, with our DFT code for the band edges and the permittivity, and pydefect 0.10.1 for the correction", "known_error": "This sort of defect wasn't checked systematically, but donors' levels deeper than 0.1 eV were 0.4 eV from measured ones on average, and anion vacancies' 0.6 eV; formation energies were 0.5 eV off for Schottky and Frenkel pairs, nearly all in halides, and a like calculation of neutral oxygen vacancies was 0.8 eV off."}, "notes": ["Charges from +2 to −2 were calculated, in a supercell of 48 atoms whose images lie 11.2 Å apart. There, at one mean-value k-point, away from Γ, VASP relaxed 14 defect structures with PBEsol, and then, with r²SCAN+rVV10, the best at each charge that the defect held. A relaxation stops, often at its first step in the second functional, once it is predicted to gain under 4 meV more in the first or 8 meV in the second, and that gain is counted. One that runs out of steps may have up to 50 meV left. The size correction (after Kumagai and Oba) uses a static permittivity of 3.7 to 8.0 by axis.", "An electron that might trap itself beside it wasn't sought. Only the nearest neighbours are listed, so longer bonds may be left out. HSE06 often makes so wide a gap too narrow, by a few tenths of an eV or, in the widest, by over 2 eV, so levels may lie further from one edge or both than is given, and one just inside the true gap may be missed. The edges' error also passes into the formation energies of charged states, and of those with a shallow or localised carrier.", "The remaining notes are on the crystal's structure and ground state.", "The gap in r²SCAN+rVV10 is typically 20 to 30% too narrow, by our tests."], "structure": {"cell": {"a": 11.173, "b": 5.597, "c": 5.618, "beta": 119.97}, "sites": [["Si", "4b", 0, 0.2472, 0], ["Se", "2a", 0.3722, 0, 0.6461], ["S", "2a", 0.1181, 0, 0.9115], ["S", "2a", 0.6164, 0, 0.3186], ["S", "2a", 0.8865, 0, 0.1012]], "relaxed_in": "r²SCAN+rVV10", "starting_structure": "a calculated one from the Open Quantum Materials Database"}, "values": {"host_band_gap_eV": 3.49, "stable_charges": [0], "transition_levels": [], "formation_energy_with_fermi_level_at_valence_band_top_eV": {"0": -0.03}, "formation_energy_with_fermi_level_in_mid_gap_eV": -0.03, "growth_for_these_energies": {"favours_the_defect": "most", "chemical_potentials_from_elements_at_0_K_eV": {"S": -1.13, "Se": -0.76}, "in_equilibrium_with": ["the phases into which the crystal would decompose, in its place", "solid SiS₂ from the Materials Project", "solid SiSe₂ (structure by analogy)"]}}, "ground_state": {"method": "r²SCAN+rVV10", "program": "our DFT code", "energy_above_hull_meV_per_atom": 13, "magnetic_order": "none"}, "notes_on_the_results": {"notes": ["Aligned by the mean electrostatic potential, HSE06's valence-band top lies 0.41 eV below r²SCAN+rVV10's, and its conduction-band bottom 0.29 eV above r²SCAN+rVV10's, whose gap is 2.79 eV with the supercell's settings. Unless it is said below, a deep level stays put while those edges move, so its depth changes by that edge's shift.", "The defect is neutral at every Fermi level, with no level in the gap.", "At a charge of 0, it has 2 Si at 2.13 Å, where Se had 2 Si at 2.27 Å.", "These energies put the crystal 13 meV per atom above its competing phases of other formulas, which is within the functional's error, so it is taken as level with them, which narrows the chemical potentials' range or fixes them.", "When neutral it costs about nothing, so it mixes freely with the host."]}, "run_times": {"this_property": ["Our DFT code, r²SCAN single point, 2 runs (6 atoms): 8 s (4×4×4 k-mesh) and 14 s (245 k-points) on 4 vCPUs (AMD EPYC).", "Our DFT code, r²SCAN single point with band energies, 4 runs (6 atoms): from 8 s (4×4×4 k-mesh, bands at 10 k-points) to 18 s (4×4×4 k-mesh, bands at 132 k-points) on 4 vCPUs (AMD EPYC), summing to 46 s.", "Our DFT code, HSE06 single point with band energies (6 atoms, 4×4×4 k-mesh, bands at 2 k-points): 34 s on 16 vCPUs (AMD EPYC).", "Our DFT code, r²SCAN DFPT Γ-point phonons, permittivity and Born charges with their ground state (6 atoms, 4×4×4 k-mesh, further k-points of its own for the field's response): 16 s on 16 vCPUs (AMD EPYC).", "pydefect, finite-size charge corrections, 16 runs: 2 to 3 s each on 4 vCPUs, summing to 35 s.", "Its runs, timed or not, include those on the perfect crystal, and any on an element, but not those behind its hull of competing phases."]}}